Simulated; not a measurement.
{"formula": "Mg2VO2(BO3)", "space_group": "Pbam", "property": "band gap and magnetic moments under pressure", "method": {"name": "r²SCAN+U (U = 1 eV on V), from cells of slightly less and more volume with the shape and atoms relaxed, at 0 K", "program": "dft", "known_error": "In our tests of r²SCAN on nine mostly stiff crystals without moments, the gap's dE/d ln V was on average 1.0 eV from the measured one and its dE/dP 7 meV per GPa, though a soft crystal's error per GPa can be many times that, and those tests say nothing of a magnet's slopes."}, "notes": ["The remaining notes are on the crystal's structure and ground state.", "In our tests on oxides, the gap in r²SCAN with a U missed measured ones by 0.5 eV on average, and was about as often too wide as too narrow.", "r²SCAN+U can choose the wrong magnetic order, or give one to a crystal that really has none."], "caution": "Some of these results are doubtful; see the notes after them.", "structure": {"cell": {"a": 9.271, "b": 12.313, "c": 2.992}, "sites": [["Mg", "2a", 0, 0, 0], ["Mg", "2d", 0, 0.5, 0.5], ["Mg", "4g", 0.0022, 0.2814, 0], ["V", "4h", 0.2397, 0.1154, 0.5], ["B", "4h", 0.2253, 0.8606, 0.5], ["O", "4g", 0.1081, 0.1424, 0], ["O", "4g", 0.117, 0.5772, 0], ["O", "4h", 0.1263, 0.3581, 0.5], ["O", "4h", 0.1487, 0.9573, 0.5], ["O", "4h", 0.1486, 0.7638, 0.5]], "relaxed_in": "r²SCAN+U (U = 1 eV on V)", "starting_structure": "a guess, made by putting other elements into another crystal's structure, and relaxing or resizing it with learned potentials"}, "values": {"gap_slope_with_pressure_meV_per_GPa": -1.6, "gap_slope_with_log_volume_eV": 0.27, "least_direct_gap_slope_with_log_volume_eV": 0.71, "log_moment_slope_with_log_volume": 0.13, "hydrostatic_bulk_modulus_GPa": 170}, "ground_state": {"method": "r²SCAN+U", "program": "dft", "energy_above_hull_meV_per_atom": 0, "band_gap_eV": 1.24, "magnetic_order": "antiferromagnetic", "kind_of_order_is_decided_in_this_method": false}, "notes_on_the_results": {"notes": ["With 2% less and more volume (steps of 0.02 in ln V), and the shape and atoms relaxed, in the same magnetic order, the pressure changes by +3.53 and −3.25 GPa, which is a bulk modulus of 170 GPa. Each 1% of volume changes a by 0.30%, b by 0.29% and c by 0.41%.", "The r²SCAN+U gap changes by −5 meV when squeezed and by +6 meV when stretched, so dE/d ln V is 0.27 eV and dE/dP is −1.6 meV per GPa.", "The least direct gap changes by −14 meV when squeezed and by +15 meV when stretched, so its dE/d ln V is 0.71 eV and its dE/dP is −4.2 meV per GPa.", "The integral of the spin density's size, which is 0.24 μB per atom, changes by −0.27% when squeezed and by +0.27% when stretched, so d ln m/d ln V is 0.13.", "A slope of under 1 eV in the volume is within the method's error, so even its sign is unsure.", "The remaining notes are on the crystal's structure and ground state.", "The magnetic order is undecided, since the lowest states are too close to rank with confidence.", "The gap depends on the order: in r²SCAN+U and on the same k-points, another state, with a net moment of 1.0 μB per formula unit, has a gap that is 0.10 eV narrower."]}, "run_times": {"this_property": ["r²SCAN+U relaxation in a fixed cell, 6 runs (36 atoms, 108 k-points, spin-polarised): from 65 s (2 steps) to 2.3 min (5 steps) on 16 vCPUs (AMD EPYC), summing to 9.4 min.", "r²SCAN+U single point with band energies, 3 runs (36 atoms, 108 k-points, bands at 34 k-points, spin-polarised): 56 to 65 s each on 16 vCPUs (AMD EPYC), summing to 3.0 min.", "Together these used 3.3 vCPU-hours."]}}